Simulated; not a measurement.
{"material": "amorphous Sb₁₃Te₈₇", "family": "selector and phase-change alloys", "design": {"base": "Te", "second": "Sb", "second_percent": 13, "third": null, "third_percent": 0, "fourth": null, "fourth_percent": 0}, "nominal_atomic_percent": {"Sb": 13.0, "Te": 87.0}, "method": "A learned potential (a NEP) made 4 melts of about 100 atoms at 1400 K. The DFT code then cooled them on r²SCAN+rVV10's own forces, from 1200 to 300 K at 14 K/ps under 0.3 GPa, at Γ, with large-core PAW datasets, a cutoff of 300 eV, a smearing of 0.15 eV, steps of 12 fs and a loose convergence of the electrons. It then relaxed the atoms and the volume at 0 K, with its usual datasets. The load was chosen to bring six trial glasses near their measured densities when a learned potential cooled them. So fast a quench leaves more disorder than a real glass has, and the composition may really crystallise or unmix. The DFT code calculated the cells in r²SCAN+rVV10 at Γ, without spin. A cell counts as relaxed if no force is over 0.15 eV/Å. A learned potential proposes how the ions follow a strain or a field, and directions in which it slides are pinned. That can leave one cell's modulus a fifth too high. The moduli are Voigt's averages, an upper bound. Neighbours are counted within 0.4 Å of the sum of their covalent radii but not across four-membered rings, and their means are over the atoms. The mean bond length averages each kind of bond's median. The formation energy is from the elements' crystals, in the same build and at the same cutoff but on their own k-meshes, with no correction. The electrons' responses are plain r²SCAN's. ε∞ and the Born charges are by perturbation theory, on a shifted 2×2×2 mesh. The spectrum is the DFT code's, of independent electrons on a 2×2×2 mesh, with the empty bands raised by HSE06's shift. Tauc's line is fitted where α is 100,000 to 400,000 per cm. The index is at 1550 nm, from that spectrum alone. The index leaves out the defects' absorption, below the Tauc gap or under 0.25 eV in r²SCAN. From that cut up to the foot of the range of Tauc's fit, or to 0.2 eV above the cut if that is higher, ε₂ is capped by a curve of Tauc's form, (1 − cut/E)², which is scaled to meet the spectrum there, so that ε₂ falls to zero with no step. That shape is a choice. The index's standard error holds the cut and the cap still. A nearly gapless cell's index can be a fifth from the others'. In plain r²SCAN the mean gap of the cells is 0.65 eV at Γ, but 0.44 eV on the spectrum's mesh, so a gap at Γ can overstate a cell's band gap.", "check_against_measurements": "None of these values has been checked against measurements.", "density_g_per_cm3": {"mean": 5.696, "standard_error": 0.029, "cells": 4}, "youngs_modulus_gpa": null, "refractive_index": {"mean": 4.81, "standard_error": 0.164, "cells": 4}, "static_dielectric_constant": {"mean": 39.142, "standard_error": 2.235, "cells": 4}, "tauc_gap_ev": {"mean": 0.688, "standard_error": 0.065, "cells": 4}, "mean_coordination": {"mean": 2.358, "standard_error": 0.034, "cells": 4}, "mean_bond_length_angstrom": {"mean": 2.845, "standard_error": 0.009, "cells": 4}, "formation_energy_ev_per_atom": {"mean": 0.079, "standard_error": 0.002, "cells": 4}, "reuss_lower_bound_on_youngs_modulus_gpa": null, "neighbours": {"Sb": {"Te": {"number": 3.173, "median_distance_angstrom": 2.868}}, "Te": {"Sb": {"number": 0.471, "median_distance_angstrom": 2.868}, "Te": {"number": 1.766, "median_distance_angstrom": 2.833}}}, "spectrum": {"note": "Near and below the gap it includes the defect states that so fast a quench leaves. There one cell's transition can dominate, and so coarse a mesh can exaggerate it.", "photon_energy_ev": [0.2, 0.7, 1.2, 1.7, 2.2, 2.7, 3.2, 3.7], "epsilon_2": [0.0, 0.386, 10.475, 18.913, 22.338, 21.059, 17.012, 12.398]}, "each_cells_hse06_gap_between_levels_at_gamma_ev": [0.995, 0.848, 0.928, 0.904], "hse06_shift_of_the_spectrum_ev": 0.307, "each_cells_refractive_index": [4.385, 5.147, 4.972, 4.705], "notes_on_the_results": {"why_null": "Values of youngs_modulus_gpa and reuss_lower_bound_on_youngs_modulus_gpa that aren't known to be sound are left out.", "remarks": ["HSE06's highest filled and lowest empty levels at Γ may be a defect's.", "HSE06's shift is how much further apart it puts the six levels on each side of the gap, on average, than r²SCAN does.", "Tauc's line is fitted to the cells' mean r²SCAN spectrum of independent electrons, raised by HSE06's shift, where α is 100,000 to 400,000 cm⁻¹.", "The cells that have a spectrum have a mean density of 5.696 g/cm³.", "These cells' mean spectrum absorbs at the index's wavelength (α is about 10,000 cm⁻¹, before any cap), so that figure is the real part.", "The index depends on the place and the shape of its cut. With a linear ramp from 0.2 eV below the cut to 0.2 eV above it, in place of the cap, it would be 4.803."]}, "run_times": ["melt and quench on a learned NEP in LAMMPS, and an anneal on PET-MAD-S 1.6, of which only 4 hot melts are used here, 6 runs (97 to 104 atoms): 665 to 1,443 s each on 4 vCPUs (AMD EPYC, Intel Xeon).", "r²SCAN+rVV10 dynamics in the DFT code, for one of a quench's four stages, 16 runs (97 to 104 atoms): 2,828 to 7,747 s each on 16 vCPUs (AMD EPYC, Intel Xeon).", "r²SCAN+rVV10 relaxation, 4 runs (97 to 104 atoms): 226 to 1,083 s each on 8 vCPUs (Intel Xeon).", "r²SCAN+rVV10 elastic constants in the DFT code, with the ions' moves proposed by the learned potential PET-MAD-S 1.6, 4 runs (97 to 104 atoms): 210 to 668 s each on 16 vCPUs (AMD EPYC, Intel Xeon).", "r²SCAN optical spectrum and HSE06 levels in the DFT code, 4 runs (97 to 104 atoms): 125 to 271 s each on 16 vCPUs (AMD EPYC, Intel Xeon).", "r²SCAN response to a field in the DFT code, 4 runs (97 to 104 atoms): 680 to 2,232 s each on 16 vCPUs (AMD EPYC, Intel Xeon).", "r²SCAN+rVV10 force constants in the DFT code, along moves proposed by the learned potential PET-MAD-S 1.6, 4 runs (97 to 104 atoms): 166 to 228 s each on 16 vCPUs (AMD EPYC, Intel Xeon)."]}